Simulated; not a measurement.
{"formula": "Cs2SnI6", "space_group": "Fm-3m", "property": "band gap under pressure", "method": {"name": "r²SCAN+rVV10, from cells of slightly less and more volume with the shape and atoms relaxed, at 0 K", "program": "dft", "known_error": "In our tests of r²SCAN on nine mostly stiff crystals without moments, the gap's dE/d ln V was on average 1.0 eV from the measured one and its dE/dP 7 meV per GPa, though a soft crystal's error per GPa can be many times that."}, "notes": ["The slopes leave out spin–orbit coupling, which can change them."], "caution": "The crystal's structure or ground state is in some doubt; see the notes after the results.", "values": {"gap_slope_with_pressure_meV_per_GPa": -204, "gap_slope_with_log_volume_eV": 2.83, "least_direct_gap_slope_with_log_volume_eV": 2.83, "hydrostatic_bulk_modulus_GPa": 13.9}, "structure": {"cell": {"a": 11.613}, "sites": [["Cs", "8c", 0.25, 0.25, 0.25], ["Sn", "4a", 0, 0, 0], ["I", "24e", 0.2474, 0, 0]], "relaxed_in": "r²SCAN+rVV10", "starting_structure": "a measured one from the Crystallography Open Database"}, "ground_state": {"method": "r²SCAN+rVV10", "program": "dft", "energy_above_hull_meV_per_atom": 0, "band_gap_eV": 0.26, "band_gap_with_spin_orbit_eV": 0.18, "magnetic_order": "none"}, "notes_on_the_results": {"notes": ["With 1% less and more volume (steps of 0.01 in ln V), and the shape and atoms relaxed, the pressure changes by +0.14 and −0.13 GPa, which is a bulk modulus of 13.9 GPa.", "The r²SCAN+rVV10 gap changes by −28 meV when squeezed and by +28 meV when stretched, so dE/d ln V is 2.83 eV and dE/dP is −203.5 meV per GPa.", "The gap stays direct, so the least direct gap has nearly the same slope.", "The remaining notes are on the crystal's structure and ground state.", "In r²SCAN+rVV10, a gap as narrow as this crystal's is often half the real one, or less."]}, "run_times": {"this_property": ["r²SCAN+rVV10 relaxation in a fixed cell, 3 runs (9 atoms, 5×5×5 k-mesh): from 5 s (2 steps) to 10 s (3 steps) on 16 vCPUs (AMD EPYC), summing to 24 s.", "r²SCAN+rVV10 single point with band energies, 3 runs (9 atoms, 4×4×4 k-mesh, bands at 32 k-points): 18 s each on 4 vCPUs (AMD EPYC), summing to 54 s.", "Together these used 10 vCPU-minutes."]}}